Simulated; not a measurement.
{"formula": "BiTeI", "space_group": "P3m1", "property": "the electronic and static permittivities, Born charges and optical vibrations at Γ", "method": {"name": "the dielectric response, starting from the crystal as relaxed in r²SCANh", "program": "our DFT code", "run_in": "r²SCANh", "by_quantity": ["birefringence: r²SCANh, of the electrons alone, at long wavelengths; in size", "refractive index: r²SCANh, of the electrons alone, at long wavelengths"], "in_general": "Perturbation theory gives the electronic permittivity and, except in most magnets, the Born charges. Where it can't take the ground state's functional, another stands in. Harmonic vibrations give the ions' part. Against measurements, r²SCAN's electronic permittivity was typically 5% off (HSE06's 2%), at worst 31% high or 66% low, and the top frequency 3%. Across 120 crystals, r²SCAN's static permittivity was typically 4% off below 20, and 21% above. Our DFT code gives the electrons' response and force constants. A repeat uses VASP. Our own scripts take slopes where runs give only forces or Berry phases, impose symmetry and sum rules, find the modes, and apply Gonze and Lee's formulas.", "caveats": ["Our DFT code calculated the response to a field and the vibrations at Γ by perturbation theory in r²SCANh, for the relaxed crystal. The field's k-mesh was a little too coarse. So the response is corrected by two thirds of the change that r²SCAN shows from that mesh to a converged one, since HSE06's electronic permittivity changed by about that share in our tests.", "It is sometimes given in P3, a subgroup of this structure's P3m1."]}, "structure": {"cell": {"a": 4.386, "c": 7.244}, "sites": [["Bi", "1a", 0, 0, 0], ["Te", "1b", "1/3", "2/3", 0.2319], ["I", "1c", "2/3", "1/3", 0.7113]], "relaxed_in": "r²SCANh", "starting_structure": "a calculated one from the Materials Project"}, "values": {"electronic_permittivity": 9.15, "static_permittivity": 26.1, "refractive_index": 3.025, "birefringence": 0.884, "lowest_optical_vibration_at_Γ_in_cm⁻¹": 57, "highest_vibration_at_Γ_without_the_longitudinal_shift_in_cm⁻¹": 153, "highest_vibration_at_Γ_with_the_longitudinal_shift_in_cm⁻¹": 155}, "notes_on_the_results": {"notes": ["Our DFT code calculated the response to a field and the vibrations at Γ by perturbation theory in r²SCANh, for the relaxed crystal. The field's k-mesh was a little too coarse. So the response is corrected by two thirds of the change that r²SCAN shows from that mesh to a converged one, since HSE06's electronic permittivity changed by about that share in our tests. Uncorrected, its mean is 9.05.", "Electronic permittivity ε∞, with the ions held: 10.83 in the plane of a and b and 5.80 along c, with a mean of 9.15. Well below the gap and above the vibrations, the mean gives a refractive index of 3.025, and the birefringence is 0.884, with the lower index for a field along c.", "Born charges in e, as means over directions: Bi +4.24 (principal values +1.54, +5.59 and +5.59), Te −1.97 (principal values −2.88, −2.88 and −0.15), I −2.27 (principal values −2.72, −2.72 and −1.39). For a shift and a field along c they are +1.54, −0.15 and −1.39.", "Static permittivity, with the ions free and the cell held: 35.8 in the plane of a and b and 6.66 along c, with a mean of 26.1. Of the 16.9 that the ions add to the mean, 14.3 comes from the vibration at 57 cm⁻¹ (kinetic energy 65% I and 35% Bi) and 2.37 from that at 108 cm⁻¹ (72% Te and 20% Bi). The polar vibrations' mean frequency, weighted by what each adds and taken over inverse squares, is 60 cm⁻¹.", "Optical vibrations at Γ, without the longitudinal shift, in cm⁻¹: 57* (×2), 99*, 108* (×2), 153*. Those marked * are infrared-active. The lowest one's kinetic energy is 65% I and 35% Bi, and the highest one's 51% Te and 47% Bi. With the field that a long polar wave brings, the highest frequency in any direction is 155 cm⁻¹."]}, "run_times": {"this_calculation": ["Our DFT code, r²SCANh DFPT Γ-point phonons with their ground state (3 atoms, 144 k-points): 2.0 min on 32 vCPUs (Intel Xeon).", "Our DFT code, r²SCANh single point (3 atoms, 48 k-points): 22 s on 16 vCPUs (Intel Xeon).", "Our DFT code, r²SCANh DFPT permittivity and Born charges with their ground state (3 atoms, 48 k-points): 54 s on 16 vCPUs (Intel Xeon).", "Our DFT code, r²SCANh DFPT permittivity and Born charges with their ground state (3 atoms, 196 k-points): 96 s on 32 vCPUs (AMD EPYC).", "Our DFT code, r²SCAN DFPT permittivity and Born charges with their ground state, 3 runs (3 atoms): from 24 s (48 k-points) to 84 s (144 k-points, 144-point k-mesh for the field's response in a reduced basis) on 4 vCPUs (Intel Xeon), summing to 2.7 min.", "Together these used 2.4 vCPU-hours."]}}